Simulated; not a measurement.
{"formula": "Ti6MoIr5", "space_group": "Cmmm", "property": "plasma frequency and Fermi velocity", "method": {"name": "r²SCAN", "program": "The DFT code and BoltzTraP2 26.3.1", "known_error": "In our tests on 28 metals, its plasma frequencies missed the measured ones by 13% in the median and were mostly too high, most of all in the magnets Fe and FeSn, at 1.7 and 2.6 times the measured."}, "notes": ["BoltzTraP2 interpolated the bands from 3381 irreducible k-points. The sums over the Fermi surface are at 300 K, without spin–orbit coupling. The plasma frequency is Drude's, unscreened. All electrons are taken to have one mean free path λ, which isn't calculated. Correlations that make electrons heavier are left out."], "values": {"plasma_frequency_eV": 4.32, "rms_fermi_velocity_1e5_m_per_s": 4.11, "resistivity_times_mean_free_path_1e-16_ohm_m2": 11.7, "lowest_plasma_frequency_eV": 3.49, "highest_plasma_frequency_eV": 5.57, "resistivity_times_mean_free_path_along_best_axis_1e-16_ohm_m2": 7.22, "resistivity_times_mean_free_path_along_worst_axis_1e-16_ohm_m2": 17.4}, "structure": {"cell": {"a": 4.296, "b": 12.898, "c": 6.459}, "sites": [["Ti", "4k", 0, 0, 0.244], ["Ti", "8n", 0, 0.3338, 0.2466], ["Mo", "2b", 0.5, 0, 0], ["Ir", "2c", 0.5, 0, 0.5], ["Ir", "4i", 0, 0.1689, 0], ["Ir", "4j", 0, 0.1668, 0.5]], "relaxed_in": "r²SCAN", "starting_structure": "a calculated one from the Alexandria database"}, "ground_state": {"method": "r²SCAN", "program": "dft", "energy_above_hull_meV_per_atom": 23, "magnetic_order": "none"}, "notes_on_the_results": {"notes": ["The plasma frequency is 5.57 eV along c, 3.56 along a and 3.49 along b, with a root mean square of 4.32. On their own k-mesh, these sums have 0.63 states per eV and atom at the Fermi level.", "The resistivity times λ is 7.22 × 10⁻¹⁶ Ω m² along c, 16.4 along a and 17.4 along b, with a harmonic mean of 11.7."]}, "run_times": {"this_property": ["r²SCAN single point with band energies, 13 runs (12 atoms, 240 k-points): from 13 s (bands at 88 k-points) to 33 s (bands at 845 k-points) on 16 vCPUs (AMD EPYC), summing to 4.9 min.", "BoltzTraP2, band interpolation and Boltzmann transport, 4 runs (12 atoms): from 5 s (10 bands, 88 irreducible k-points) to 10 s (11 bands, 1,283 irreducible k-points) on 4 vCPUs (AMD EPYC), summing to 26 s.", "BoltzTraP2, band interpolation and Boltzmann transport (12 atoms, 11 bands, 3,381 irreducible k-points): 39 s on 32 vCPUs (AMD EPYC).", "Together these used 1.7 vCPU-hours."]}}